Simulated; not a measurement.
{"formula": "Pd12InSb3", "space_group": "P4/mmm", "property": "plasma frequency and Fermi velocity", "method": {"name": "r²SCAN", "program": "The DFT code and BoltzTraP2 26.3.1", "known_error": "In our tests on 28 metals, its plasma frequencies missed the measured ones by 13% in the median and were mostly too high, most of all in the magnets Fe and FeSn, at 1.7 and 2.6 times the measured."}, "notes": ["BoltzTraP2 interpolated the bands from 9537 irreducible k-points. The sums over the Fermi surface are at 300 K, without spin–orbit coupling. The plasma frequency is Drude's, unscreened. All electrons are taken to have one mean free path λ, which isn't calculated. Correlations that make electrons heavier are left out."], "structure": {"cell": {"a": 4.02, "c": 16.013}, "sites": [["Pd", "1a", 0, 0, 0], ["Pd", "1b", 0, 0, 0.5], ["Pd", "2g", 0, 0, 0.2525], ["Pd", "4i", 0, 0.5, 0.1258], ["Pd", "4i", 0, 0.5, 0.3753], ["In", "1c", 0.5, 0.5, 0], ["Sb", "1d", 0.5, 0.5, 0.5], ["Sb", "2h", 0.5, 0.5, 0.2455]], "relaxed_in": "r²SCAN", "starting_structure": "a calculated one from the Alexandria database"}, "values": {"plasma_frequency_eV": 3.26, "rms_fermi_velocity_1e5_m_per_s": 3.6, "resistivity_times_mean_free_path_1e-16_ohm_m2": 18.6, "lowest_plasma_frequency_eV": 2.66, "highest_plasma_frequency_eV": 3.52, "resistivity_times_mean_free_path_along_best_axis_1e-16_ohm_m2": 15.8, "resistivity_times_mean_free_path_along_worst_axis_1e-16_ohm_m2": 28.6}, "ground_state": {"method": "r²SCAN", "program": "dft", "energy_above_hull_meV_per_atom": 35, "magnetic_order": "none"}, "notes_on_the_results": {"notes": ["The plasma frequency is 3.52 eV in the ab plane and 2.66 along c, with a root mean square of 3.26. On their own k-mesh, these sums have 0.51 states per eV and atom at the Fermi level.", "The resistivity times λ is 15.8 × 10⁻¹⁶ Ω m² in the ab plane and 28.6 along c, with a harmonic mean of 18.6."]}, "run_times": {"this_property": ["r²SCAN single point with band energies, 33 runs (16 atoms, 196 k-points): from 14 s (bands at 40 k-points) to 73 s (bands at 636 k-points) on 16 vCPUs, summing to 27 min.", "BoltzTraP2, band interpolation and Boltzmann transport, 5 runs (16 atoms): from 5 s (10 bands, 90 irreducible k-points) to 17 s (10 bands, 1,309 irreducible k-points) on 4 vCPUs (Intel Xeon), summing to 38 s.", "BoltzTraP2, band interpolation and Boltzmann transport, 2 runs (16 atoms, 10 bands): 63 s (3,570 irreducible k-points) and 7.6 min (9,537 irreducible k-points) on 32 vCPUs (Intel Xeon).", "Together these used 12 vCPU-hours."]}}